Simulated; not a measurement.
{"formula": "Ti2VIr", "space_group": "P4_2/mmc", "property": "plasma frequency and Fermi velocity", "method": {"name": "r²SCAN", "program": "The DFT code and BoltzTraP2 26.3.1", "known_error": "In our tests on 28 metals, its plasma frequencies missed the measured ones by 13% in the median and were mostly too high, most of all in the magnets Fe and FeSn, at 1.7 and 2.6 times the measured."}, "notes": ["BoltzTraP2 interpolated the bands from 742 irreducible k-points. The sums over the Fermi surface are at 300 K, without spin–orbit coupling. The plasma frequency is Drude's, unscreened. All electrons are taken to have one mean free path λ, which isn't calculated. Correlations that make electrons heavier are left out.", "These are the figures of the magnetic order that is given, and can change much with that order."], "caution": "The crystal's structure or ground state is in some doubt; see the notes after the results.", "values": {"plasma_frequency_eV": 3.74, "rms_fermi_velocity_1e5_m_per_s": 3.24, "resistivity_times_mean_free_path_1e-16_ohm_m2": 12.0, "lowest_plasma_frequency_eV": 3.2, "highest_plasma_frequency_eV": 3.99, "resistivity_times_mean_free_path_along_best_axis_1e-16_ohm_m2": 10.7, "resistivity_times_mean_free_path_along_worst_axis_1e-16_ohm_m2": 16.2}, "structure": {"cell": {"a": 4.962, "c": 4.824}, "sites": [["Ti", "4j", 0.2521, 0, 0], ["V", "2f", 0.5, 0.5, 0.25], ["Ir", "2c", 0, 0.5, 0]], "relaxed_in": "r²SCAN", "starting_structure": "a calculated one from the Open Quantum Materials Database"}, "ground_state": {"method": "r²SCAN", "program": "dft", "energy_above_hull_meV_per_atom": 78, "magnetic_order": "antiferromagnetic", "kind_of_order_is_decided_in_this_method": false}, "notes_on_the_results": {"notes": ["The plasma frequency is 3.99 eV in the ab plane and 3.20 along c, with a root mean square of 3.74. On their own k-mesh, these sums have 0.76 states per eV and atom at the Fermi level.", "The resistivity times λ is 10.7 × 10⁻¹⁶ Ω m² in the ab plane and 16.2 along c, with a harmonic mean of 12.0.", "The remaining notes are on the crystal's structure and ground state.", "The crystal lies 78 meV per atom above another structure of this formula, one from the Materials Project in space group Fm-3m.", "The magnetic order is undecided, since the lowest states are too close to rank with confidence. DFT often gives a metal weak moments that the real one lacks, so this one's may not be real."]}, "run_times": {"this_property": ["r²SCAN single point with band energies, 5 runs (8 atoms, 686 k-points, spin-polarised): from 16 s (bands at 112 k-points) to 28 s (bands at 742 k-points) on 16 vCPUs (AMD EPYC), summing to 2.0 min.", "BoltzTraP2, band interpolation and Boltzmann transport, 3 runs (8 atoms, 18 bands): from 5 s (112 irreducible k-points) to 7 s (742 irreducible k-points) on 4 vCPUs (AMD EPYC), summing to 18 s.", "Together these used 33 vCPU-minutes."]}}